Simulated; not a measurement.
{"formula": "Ba2BiGa11O20", "space_group": "Cm", "property": "relaxed structure and formation energy", "method": {"name": "r²SCAN", "program": "our DFT code", "known_error": "On oxides and halides in our tests, it missed measured formation enthalpies by 0.07 eV per atom and volumes by 1% on average. Its competing phases and elements may have used any of our builds. Put on one zero, their energies agreed within 0.13 meV per atom in nine of ten, but about one magnetic run in fifty ended in another state."}, "notes": ["A learned potential took the relaxation's first steps, and DFT finished it. No distortion of lower symmetry was looked for, except any that an order of spins or orbitals brings, so the crystal may be unstable against one.", "The values with spin–orbit coupling rest on a further run, with no atom moved. All the others leave it out. In our tests on six compounds, our DFT code and VASP differed by 0.01 eV per atom on average in the coupling's effect on the formation energy.", "The hull is built from a list of measured and predicted phases of these elements, in the same method. Most of those were relaxed by a learned potential and then loosely by DFT, which in a few left the potential's cell as it was.", "Without spin–orbit coupling, which lowers free atoms of Tl, Pb, Bi and Po, the cohesive energy is too high.", "A label such as Ba1 counts that element's sites, in the structure's order.", "Our list of phases has no other structure of this formula, so none was compared.", "The relaxed crystal is itself among the listed phases, one from the Materials Project.", "With spin–orbit coupling a gap in r²SCAN is usually too narrow, so it needn't be nearer the real one than the gap without."], "caution": "Some of these results are doubtful; see the notes after them.", "structure": {"cell": {"a": 15.676, "b": 11.733, "c": 5.117, "beta": 107.85}, "sites": [["Ba", "2a", -0.0015, 0, 0.0011], ["Ba", "2a", 0.2834, 0, 0.2497], ["Bi", "2a", 0.5721, 0, 0.6079], ["Ga", "2a", 0.7787, 0, 0.2637], ["Ga", "4b", 0.1376, 0.1376, 0.5957], ["Ga", "4b", 0.1493, 0.287, 0.0948], ["Ga", "4b", 0.2831, 0.3648, 0.7538], ["Ga", "4b", 0.4202, 0.2889, 0.4097], ["Ga", "4b", 0.4309, 0.1378, 0.9078], ["O", "2a", 0.1896, 0, 0.7205], ["O", "2a", 0.3872, 0, 0.7642], ["O", "2a", 0.7068, 0, 0.8669], ["O", "2a", 0.8423, 0, 0.6499], ["O", "4b", 0.0211, 0.133, 0.5879], ["O", "4b", 0.0479, 0.3679, 0.8837], ["O", "4b", 0.138, 0.1471, 0.2362], ["O", "4b", 0.2039, 0.2492, 0.8313], ["O", "4b", 0.2044, 0.3822, 0.3748], ["O", "4b", 0.3492, 0.3821, 0.1419], ["O", "4b", 0.3672, 0.2525, 0.6812], ["O", "4b", 0.4325, 0.1481, 0.2639]], "relaxed_in": "r²SCAN", "before_relaxation": {"source": "a calculated one from the Materials Project", "space_group": "Cm", "cell": {"a": 15.877, "b": 11.895, "c": 5.193, "beta": 108.12}, "sites": [["Ba", "2a", 0, 0, 0], ["Ba", "2a", 0.2834, 0, 0.2518], ["Bi", "2a", 0.5721, 0, 0.6167], ["Ga", "2a", 0.7826, 0, 0.2585], ["Ga", "4b", 0.1365, 0.1381, 0.5962], ["Ga", "4b", 0.1498, 0.2866, 0.095], ["Ga", "4b", 0.2842, 0.3649, 0.7479], ["Ga", "4b", 0.4204, 0.2873, 0.4095], ["Ga", "4b", 0.4301, 0.1368, 0.9104], ["O", "2a", 0.1863, 0, 0.7263], ["O", "2a", 0.3836, 0, 0.77], ["O", "2a", 0.7099, 0, 0.8607], ["O", "2a", 0.8448, 0, 0.6454], ["O", "4b", 0.0209, 0.1354, 0.5948], ["O", "4b", 0.0477, 0.3697, 0.8918], ["O", "4b", 0.1381, 0.1479, 0.2392], ["O", "4b", 0.2024, 0.2513, 0.8269], ["O", "4b", 0.2084, 0.3821, 0.3672], ["O", "4b", 0.3535, 0.3819, 0.1363], ["O", "4b", 0.3664, 0.2494, 0.6767], ["O", "4b", 0.4323, 0.1461, 0.266]]}}, "values": {"formation_energy_eV_per_atom": -2.187, "energy_above_hull_meV_per_atom": 7, "cohesive_energy_eV_per_atom": 4.96, "band_gap_eV": 3.88, "gap_is_direct": true, "least_direct_gap_eV": 3.88, "density_g_per_cm3": 5.82, "volume_Å3_per_atom": 13.17, "magnetic_order": "none", "formation_energy_with_spin_orbit_eV_per_atom": -2.174, "band_gap_with_spin_orbit_eV": 3.62, "least_direct_gap_with_spin_orbit_eV": 3.62, "dimensions_of_bonding": 3, "is_polar": true, "nearest_neighbours_Å": {"Ga–O": 1.81, "Bi–O": 2.12, "Ba–O": 2.56}, "neighbours": {"Ba1": "9 O at 2.56 to 3.31 Å [3 more O at 3.65 to 3.70 Å]", "Ba2": "8 O at 2.64 to 3.36 Å [4 more O at 3.61 to 3.69 Å]", "Bi": "7 O (3 at 2.12 to 2.21 and 4 at 2.92 to 3.02 Å) [BiO₃ trigonal pyramid; 1 more O at 3.24 Å]", "Ga1 and Ga4": "6 O at 1.92 to 2.17 Å [GaO₆ octahedron, uneven bonds, angles 79 to 99°]", "Ga2, Ga3, Ga5 and Ga6": "4 O at 1.81 to 1.88 Å [GaO₄ tetrahedron, angles 101 to 121°]", "O1, O2 and O5": "2 Ga at 1.81 to 1.83 Å (123 to 135° apart) and 2 Ba (1 at 2.64 to 2.74 and 1 at 3.18 to 3.36 Å)", "O3": "3 Ga (1 at 2.00 and 2 at 2.17 Å) and 1 Bi at 2.12 Å", "O4": "3 Ga (1 at 1.92 and 2 at 1.99 Å) and 1 Ba at 2.56 Å", "O6": "2 Ga at 1.88 Å (128° apart) and 1 Bi at 2.21 Å", "O7": "2 Ga at 1.82 and 1.84 Å (119° apart) and 2 Ba at 2.76 and 2.84 Å", "O8 and O11": "3 Ga at 1.86 to 1.98 Å", "O9": "3 Ga (1 at 1.81, 1 at 1.96 and 1 at 2.00 Å) and 1 Bi at 3.02 Å", "O10": "3 Ga (1 at 1.84, 1 at 1.95 and 1 at 1.99 Å) and 1 Ba at 2.99 Å", "O12": "2 Ga at 1.82 and 1.85 Å (120° apart), 1 Ba at 2.90 Å and 1 Bi at 2.92 Å"}, "shortest_distances_of_other_pairs_Å": {"Ga–Ga": 2.95, "Bi–Ga": 3.46, "Ba–Ga": 3.54}, "lowest_mixture_of_other_formulas": [{"formula": "BaGa4O7", "space_group": "P6_3/m", "share_of_atoms": 0.706, "formation_energy_eV_per_atom": -2.316, "structure_is_by_analogy": true}, {"formula": "Bi2Ga4O9", "space_group": "Pbam", "share_of_atoms": 0.221, "formation_energy_eV_per_atom": -1.841, "structure_is_from": "the Materials Project"}, {"formula": "Ga2O3", "space_group": "C2/m", "share_of_atoms": 0.073, "formation_energy_eV_per_atom": -2.087, "structure_is_from": "the Materials Project"}], "energy_above_that_mixture_meV_per_atom": 7}, "notes_on_the_results": {"notes": ["Through its 9 O, Ba1 shares edges with 3 Ba and 7 Ga, and corners with 7 Ga. Through its 8 O, Ba2 shares edges with 3 Ba, 1 Bi and 4 Ga, and corners with 8 Ga. Through its 7 O, Bi shares edges with 1 Ba and 3 Ga, and corners with 11 Ga. Through its 4 to 6 O, each Ga shares edges with 0 to 2 Ba, 0 to 1 Bi and 0 to 4 Ga, and corners with 0 to 2 Ba, 0 to 2 Bi and 4 to 6 Ga (Ga–O–Ga 110 to 136°).", "The formation energy is relative to bcc Ba, rhombohedral Bi, α-Ga and O₂ molecules.", "No moments survive from a start with parallel spins.", "The band gap is direct, at Γ.", "Its band edges weren't searched for again with spin–orbit coupling, so its gap with that may be too wide.", "Without spin–orbit coupling, a wide gap in r²SCAN of an oxide of Bi is typically within about 10% of the measured edge of absorption."]}, "run_times": {"relaxation_and_ground_state": ["The learned potential PET-MAD, first guess at the structure, which DFT may not use (34 atoms): 23 s on 4 vCPUs (AMD EPYC).", "Our DFT code, r²SCAN single point, 2 runs (34 atoms): 23 s (24 k-points, spin-polarised) and 23 s (96 k-points) on 16 vCPUs (AMD EPYC).", "Our DFT code, r²SCAN single point (34 atoms, 16 k-points): 22 s on 4 vCPUs (AMD EPYC).", "Our DFT code, r²SCAN relaxation (34 atoms, 24 k-points, 5 steps): 20 s on 16 vCPUs (AMD EPYC).", "Our DFT code, r²SCAN single point with band energies, 2 runs (34 atoms, 24 k-points): 19 s (bands at 20 k-points) and 41 s (bands at 76 k-points) on 16 vCPUs (AMD EPYC).", "Our DFT code, r²SCAN+SOC single point with band energies (34 atoms, 16 k-points, bands at 11 k-points): 47 s on 16 vCPUs (AMD EPYC).", "Together these used 49 vCPU-minutes."]}}